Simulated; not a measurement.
{"formula": "Cs4PaU3O12", "space_group": "Im-3m", "property": "relaxed structure and formation energy", "method": {"name": "r²SCAN+U (U = 1 eV on uranium)", "program": "dft", "known_error": "On oxides and halides of Ce and uranium in our tests, it missed measured formation enthalpies by 0.04 eV per atom on average."}, "notes": ["A learned potential took the relaxation's first steps, and DFT finished it. No distortion of lower symmetry was looked for, except any that an order of spins or orbitals brings, so the crystal may be unstable against one.", "The values with spin–orbit coupling rest on a further run, with no atom moved and the spins started along c. All the others leave it out.", "The hull is built from a list of measured and predicted phases of these elements, in the same method. Most of those were relaxed by a learned potential and then loosely by DFT, which in a few left the potential's cell as it was.", "The energies of the metals with a U, and of O₂, F₂ and Cl₂, each have a shift that is fitted to measured formation enthalpies.", "A label such as O1 counts that element's sites, in the structure's order.", "Our list of phases has no other structure of this formula, so none was compared.", "Few compounds of Pa have been made, so a missing competing phase is likelier than usual.", "The moments on uranium are the spins alone, without the orbital moment, which opposes the spin and is usually as large or larger. The real moments on uranium, and their order, may be quite different, or they may vanish.", "Protactinium and uranium have no stable isotopes, so this crystal is radioactive.", "The formation energy isn't corrected for spin–orbit coupling.", "In our tests on UO₂, CeO₂ and CeF₃, the gap in r²SCAN+U was about 1 to 3 eV too narrow (against the measured gaps in Chen and Kaltsoyannis, J. Phys. Chem. C 126, 11426, 2022; Lukens et al., Chemical Science, 2023; and Itoh et al., Journal of Luminescence, 2009).", "With spin–orbit coupling a gap in r²SCAN+U is usually too narrow, so it needn't be nearer the real one than the gap without.", "r²SCAN+U can choose the wrong magnetic order, or give one to a crystal that really has none."], "caution": "Some of these results are doubtful; see the notes after them.", "structure": {"cell": {"a": 8.8}, "sites": [["Cs", "8c", 0.25, 0.25, 0.25], ["Pa", "2a", 0, 0, 0], ["U", "6b", 0, 0.5, 0.5], ["O", "12d", 0.25, 0, 0.5], ["O", "12e", 0.2513, 0, 0]], "relaxed_in": "r²SCAN+U (U = 1 eV on uranium)", "before_relaxation": {"source": "a calculated one from the Alexandria database", "space_group": "Im-3m", "cell": {"a": 8.848}, "sites": [["Cs", "8c", 0.25, 0.25, 0.25], ["Pa", "2a", 0, 0, 0], ["U", "6b", 0, 0.5, 0.5], ["O", "12d", 0.25, 0, 0.5], ["O", "12e", 0.2514, 0, 0]]}}, "values": {"formation_energy_eV_per_atom": -3.159, "energy_above_hull_meV_per_atom": 1, "band_gap_eV": 2.44, "density_g_per_cm3": 8.13, "volume_Å3_per_atom": 17.04, "magnetic_order": "antiferromagnetic", "kind_of_order_is_decided_in_this_method": true, "net_moment_μB_per_formula_unit": 0.0, "band_gap_with_spin_orbit_eV": 2.03, "dimensions_of_bonding": 3, "is_polar": false, "nearest_neighbours_Å": {"U–O": 2.19, "Pa–O": 2.21, "Cs–O": 3.11}, "neighbours": {"Cs": "12 O at 3.11 Å [CsO₁₂ cuboctahedron]", "Pa": "6 O at 2.21 Å [PaO₆ octahedron]", "U": "6 O (2 at 2.19 and 4 at 2.20 Å) [UO₆ octahedron]", "O1": "2 U at 2.20 Å (180° apart) and 4 Cs at 3.11 Å", "O2": "1 U at 2.19 Å, 1 Pa at 2.21 Å and 4 Cs at 3.11 Å"}, "shortest_distances_of_other_pairs_Å": {"Cs–Pa": 3.81, "Cs–U": 3.81}, "lowest_mixture_of_other_formulas": [{"formula": "CsUO3", "space_group": "Pm-3m", "share_of_atoms": 0.75, "formation_energy_eV_per_atom": -3.084, "structure_is_from": "the Materials Project"}, {"formula": "CsPaO3", "space_group": "Fd-3m", "share_of_atoms": 0.25, "formation_energy_eV_per_atom": -3.392, "structure_is_from": "our own calculations"}], "energy_above_that_mixture_meV_per_atom": 1}, "notes_on_the_results": {"notes": ["Through its 6 O, Pa shares corners with 6 U. Through its 6 O, U shares corners with 2 Pa and 4 U (U–O–U 180°). That count leaves out Cs.", "The formation energy is relative to bcc Cs, tetragonal Pa, uranium's fitted energy and O₂'s fitted energy.", "Occupations of the f shells' natural orbitals, out of 1 for each spin, with U = 1 eV on uranium: U, majority 1.00, 0.22 × 3, 0.08 × 3 and minority 0.17, 0.16 × 2, 0.08 × 3, 0.00. These 5f orbitals are found without spin–orbit coupling, which would mix them, so the real states are combinations of them.", "The electrons with a U may settle in several states, and this is the lowest that a search found in this cell.", "Whether the band gap is direct is left open, since the calculated cell, of 40 atoms, is nearly 8 copies of a smaller one, whose bands it folds together.", "Its band edges weren't searched for again with spin–orbit coupling, so its gap with that may be too wide."]}, "run_times": {"relaxation_and_ground_state": ["The learned potential PET-OMat, first guess at the structure, which DFT may not use (20 atoms): 11 s on 4 vCPUs (AMD EPYC).", "r²SCAN+U single point, 10 runs: from 18 s (20 atoms, 3×3×3 k-mesh, light settings) to 2.0 min (20 atoms, 108 k-points, spin-polarised) on 4 vCPUs (Intel Xeon), summing to 11 min.", "r²SCAN+U single point, 3 runs (40 atoms, spin-polarised): from 16 s (3×3×3 k-mesh, light settings) to 59 s (54 k-points) on 16 vCPUs (Intel Xeon), summing to 98 s.", "r²SCAN+U search for the lowest filling of the orbitals, 2 runs (spin-polarised, light settings): 34 s (40 atoms, 4 k-points) and 2.8 min (20 atoms, 2×2×2 k-mesh) on 4 vCPUs (Intel Xeon).", "r²SCAN+U relaxation (20 atoms, 3×3×3 k-mesh, spin-polarised, 5 steps): 2.1 min on 4 vCPUs (Intel Xeon).", "r²SCAN+U single point with band energies, 3 runs (40 atoms, spin-polarised): from 52 s (3×3×3 k-mesh, bands at 10 k-points) to 75 s (54 k-points, bands at 17 k-points) on 16 vCPUs, summing to 3.0 min.", "r²SCAN+U+SOC single point with band energies (40 atoms, 3×3×3 k-mesh, bands at 10 k-points): 14 min on 16 vCPUs (Intel Xeon).", "Together these used 6.2 vCPU-hours."]}}